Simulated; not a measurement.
{"material": "amorphous SiO₂/largely crystalline HfO₂ with an oxide layer of 75% Ti and 25% Bi", "family": "dipole layers between amorphous silica and largely crystalline hafnia", "design": {"dopant": "Ti", "codopant": "Bi", "share": 25}, "added_cations_1e14_per_cm2": {"Bi": 1.81, "Ti": 5.44}, "method": "Learned potentials made this structure. NEP89 quenched the two films, and PET-MAD relaxed them, and then, with every mass set to 25 u, melted the middle of the stack at 5000 K, held it at 3200 K for 4.5 ps, cooled it to 1400 K in 9 ps and then to 100 K, and relaxed it. r²SCAN at 500 eV (PAW, Γ point, dipole correction) then relaxed it for up to 12 steps, towards 0.12 eV/Å. Atoms tagged 0 stayed where the potentials put them, and those tagged 2 moved as one body. The undoped stacks' and crystalline oxides' values were calculated beforehand in the DFT code, with the same PAW files. A threshold shift is the vacuum step of a blank, which is the same stack with a layer of HfO₂, less this stack's.", "check_against_measurements": "This method missed its check: for six elements, differences between mean shifts were 0.32 V off, where 0.25 was allowed and predicting no change gives 0.44. That supports a large change's direction, and not its size. The other quantities are unchecked. No measured shift was compared for Bi. Measured with Ti alone, in other stacks: about +0.25 V for 1 nm of its oxide (Maeng et al., Applied Physics Letters 96, 082905, 2010).", "limits": "There is no silicon channel, gate metal or fixed charge, and the layer was put at the interface by hand. The potentials have no explicit long-range electrostatics. PET-MAD's energies favour large dipoles more than r²SCAN's do, so it probably exaggerates differences between layers. The slab's free faces can set its gap. The melt's height is fixed by an assumed volume for each oxide, which the added thickness mostly repeats.", "note": "This is one small glass. Its step scatters from glass to glass by 0.6 to 1.2 V, depending on the layer, so only the mean of many is a prediction. A state's shares are as the DFT code divides it among the atoms, and another division would give other shares.", "zero_of_the_shifts": "The blank only adds HfO₂ to HfO₂, which should shift nothing, yet its vacuum step lies 0.26 ± 0.05 V from that of the stack with no layer, for an unknown cause. So the zero of these shifts is unsure by about that much, and those from the blank were mostly more negative than the measured ones.", "threshold_shift_of_all_cells_V": {"mean": -0.28, "standard_error": 0.057, "cells": 126, "mean_from_the_stack_with_no_layer": -0.018}, "r2SCAN": {"vacuum_step_hafnia_less_silica_eV": -1.49, "slab_gap_eV": 3.256, "highest_filled_state_shares": {"O": 0.85, "Si": 0.0, "Hf": 0.02, "Bi": 0.09, "Ti": 0.04}, "lowest_empty_state_shares": {"O": 0.23, "Si": 0.01, "Hf": 0.01, "Bi": 0.01, "Ti": 0.74}, "threshold_shift_V": 0.756, "largest_force_left_eV_per_angstrom": 0.087, "dopants": {"Bi": {"effective_coordination_number": 3.66, "oxygen_bond_angstrom": 2.181, "share_of_its_oxygens_on_Si": 0.38, "share_of_its_oxygens_on_Hf": 0.38}, "Ti": {"effective_coordination_number": 4.21, "oxygen_bond_angstrom": 1.863, "share_of_its_oxygens_on_Si": 0.38, "share_of_its_oxygens_on_Hf": 0.43}}, "Si_O_Si_bridges": 42, "oxygens_on_one_Si": 12, "O_O_bonds": 0}, "structure_from_the_learned_potentials": {"cell_angstrom": [10.5, 10.5, 29.0], "elements": "O O Si O O O O O O O Si O O O Si Si O O Si Si O O Si Si O O Si O Si Si O Si Si Si Si Si O Si Si O Si O Si O O O O O Si O O O O O O Si O O O O O O O Si O O Si O O O O O O Hf Hf Hf O O O Hf O O O O O Hf O O O Hf Hf Hf O O O Hf O O O O O Hf O O O O O O O Hf O O O O Hf O Hf O O Hf Hf O O O Hf O O O O O Hf O Hf Hf Hf Hf O Hf O O O Hf O Hf O O Bi O Ti Ti Ti O Bi O O O O Ti O Ti O O O O O Ti O", "tags": "10100010110100101111011010000011100011111111101011110000100000100001011122112221211122111112122221211212212122121111121221112222222111121112222111111111111111111111111", "positions_angstrom": [[8.719, 8.801, 10.071], [10.096, 2.97, 6.068], [2.009, 10.252, 11.06], [10.276, 7.886, 8.191], [8.275, 9.634, 7.548], [0.673, 5.413, 7.31], [8.526, 5.298, 10.148], [6.567, 9.819, 5.403], [1.344, 6.264, 9.66], [8.766, 2.646, 10.751], [7.968, 6.648, 6.417], [7.577, 8.323, 12.513], [10.433, 0.871, 7.613], [6.603, 4.826, 8.409], [6.184, 7.972, 13.371], [10.237, 1.318, 6.058], [4.812, 0.388, 16.064], [10.47, 5.116, 14.935], [8.313, 1.884, 12.107], [3.309, 4.037, 12.376], [8.426, 7.992, 5.561], [3.362, 0.559, 10.567], [6.353, 3.926, 12.491], [3.906, 7.888, 7.967], [4.82, 4.11, 13.008], [9.047, 0.356, 5.434], [1.273, 0.52, 8.444], [5.052, 3.951, 6.588], [8.095, 9.594, 5.935], [8.754, 8.41, 8.5], [6.273, 4.483, 10.993], [5.378, 8.184, 10.598], [3.281, 2.032, 9.831], [2.573, 0.771, 5.904], [4.541, 2.48, 7.038], [5.128, 10.182, 6.068], [2.327, 8.863, 11.811], [1.129, 5.608, 11.084], [7.774, 9.374, 11.272], [6.316, 9.528, 10.55], [6.924, 5.452, 9.878], [5.026, 8.0, 12.182], [3.278, 10.353, 15.68], [3.337, 3.046, 11.094], [2.605, 5.378, 11.747], [2.347, 10.496, 7.34], [6.043, 6.54, 14.117], [4.578, 6.407, 7.818], [9.432, 3.943, 10.053], [0.295, 4.231, 10.897], [6.307, 6.916, 10.147], [6.766, 2.33, 12.441], [7.896, 7.128, 7.986], [5.435, 1.147, 6.75], [3.135, 2.264, 6.242], [9.962, 4.317, 7.03], [9.233, 2.391, 13.396], [4.354, 2.448, 8.645], [2.32, 7.533, 7.728], [6.473, 6.124, 6.06], [8.878, 5.3, 6.307], [1.109, 0.936, 5.223], [4.175, 8.334, 9.521], [0.96, 6.769, 8.204], [9.624, 3.639, 8.477], [4.681, 8.892, 6.954], [5.628, 5.337, 7.211], [1.831, 1.945, 9.074], [3.78, 10.468, 5.144], [1.02, 0.62, 12.034], [2.318, 0.536, 16.796], [1.146, 9.992, 9.675], [5.696, 5.646, 21.845], [6.951, 2.144, 23.426], [8.351, 3.903, 18.297], [5.731, 2.184, 19.68], [8.42, 5.648, 22.032], [5.697, 2.145, 21.844], [5.659, 0.395, 23.801], [3.319, 7.448, 17.499], [5.658, 7.401, 23.801], [6.895, 2.287, 17.871], [2.248, 8.804, 18.746], [4.601, 5.652, 18.104], [0.404, 3.897, 23.793], [9.536, 7.396, 22.319], [7.201, 8.908, 18.016], [9.792, 5.459, 18.19], [2.755, 0.262, 14.209], [3.275, 0.249, 18.551], [8.312, 0.313, 18.211], [6.954, 9.143, 23.426], [6.968, 0.416, 19.686], [3.172, 2.147, 22.041], [5.7, 9.141, 21.843], [9.534, 3.896, 22.318], [0.405, 0.396, 23.794], [5.535, 7.479, 16.644], [8.421, 9.145, 22.033], [7.011, 3.851, 19.831], [7.305, 5.665, 18.05], [4.284, 7.399, 22.331], [2.193, 3.9, 16.627], [8.101, 7.394, 23.849], [2.846, 3.896, 23.853], [4.661, 7.404, 20.188], [5.658, 3.899, 23.802], [1.663, 0.614, 19.667], [8.099, 3.896, 23.845], [1.696, 9.145, 23.426], [9.676, 3.862, 20.172], [0.404, 7.396, 23.794], [4.518, 0.378, 20.235], [9.529, 2.059, 18.192], [5.919, 5.717, 19.678], [3.335, 8.761, 15.909], [0.306, 2.114, 19.752], [0.447, 5.64, 21.837], [8.42, 3.519, 16.031], [1.698, 5.644, 23.425], [6.953, 5.646, 23.426], [10.106, 7.37, 20.011], [2.253, 5.988, 18.785], [7.464, 0.165, 16.38], [9.535, 0.397, 22.32], [3.169, 9.149, 22.041], [2.845, 0.397, 23.856], [3.17, 5.648, 22.039], [0.444, 2.144, 21.839], [8.101, 0.395, 23.848], [4.285, 0.397, 22.332], [9.703, 0.368, 20.224], [8.608, 7.3, 18.283], [0.544, 9.269, 19.686], [5.942, 8.994, 19.745], [4.286, 3.899, 22.329], [4.498, 3.97, 20.171], [3.267, 4.125, 18.371], [1.292, 7.168, 16.708], [0.446, 9.142, 21.839], [8.417, 2.146, 22.032], [1.698, 2.146, 23.425], [2.844, 7.396, 23.854], [0.588, 5.471, 19.686], [4.679, 9.265, 18.13], [2.426, 3.737, 13.728], [6.4, 2.153, 15.775], [0.304, 8.753, 14.146], [6.001, 9.315, 16.38], [9.022, 3.996, 14.449], [2.051, 4.869, 15.146], [4.129, 2.18, 18.361], [0.699, 0.497, 14.061], [5.637, 4.146, 16.021], [9.025, 7.346, 16.269], [3.54, 5.94, 15.738], [0.308, 6.694, 11.963], [1.359, 7.793, 12.955], [6.11, 9.086, 14.548], [5.366, 5.879, 15.729], [1.658, 3.615, 19.514], [1.797, 6.626, 14.181], [7.238, 7.354, 19.944], [7.562, 4.515, 13.443], [8.357, 0.28, 11.867], [0.104, 7.128, 15.476], [9.712, 9.271, 18.209]]}, "structure_after_r2SCAN": {"cell_angstrom": [10.5, 10.5, 29.0], "elements": "O O Si O O O O O O O Si O O O Si Si O O Si Si O O Si Si O O Si O Si Si O Si Si Si Si Si O Si Si O Si O Si O O O O O Si O O O O O O Si O O O O O O O Si O O Si O O O O O O Hf Hf Hf O O O Hf O O O O O Hf O O O Hf Hf Hf O O O Hf O O O O O Hf O O O O O O O Hf O O O O Hf O Hf O O Hf Hf O O O Hf O O O O O Hf O Hf Hf Hf Hf O Hf O O O Hf O Hf O O Bi O Ti Ti Ti O Bi O O O O Ti O Ti O O O O O Ti O", "tags": "10100010110100101111011010000011100011111111101011110000100000100001011122112221211122111112122221211212212122121111121221112222222111121112222111111111111111111111111", "positions_angstrom": [[8.664, 8.782, 10.074], [10.096, 2.97, 6.068], [1.974, 10.265, 11.033], [10.276, 7.886, 8.191], [8.275, 9.634, 7.548], [0.673, 5.413, 7.31], [8.47, 5.239, 10.194], [6.567, 9.819, 5.403], [1.345, 6.21, 9.635], [8.713, 2.576, 10.693], [7.968, 6.648, 6.417], [7.512, 8.214, 12.504], [10.433, 0.871, 7.613], [6.603, 4.826, 8.409], [6.104, 7.83, 13.33], [10.237, 1.318, 6.058], [4.649, 0.381, 15.863], [10.339, 5.106, 14.769], [8.212, 1.832, 12.04], [3.224, 4.013, 12.329], [8.426, 7.992, 5.561], [3.334, 0.566, 10.554], [6.238, 3.874, 12.399], [3.906, 7.888, 7.967], [4.729, 4.056, 12.972], [9.047, 0.356, 5.434], [1.273, 0.52, 8.444], [5.052, 3.951, 6.588], [8.095, 9.594, 5.935], [8.754, 8.41, 8.5], [6.131, 4.47, 10.924], [5.334, 8.125, 10.59], [3.263, 2.027, 9.802], [2.573, 0.771, 5.904], [4.541, 2.48, 7.038], [5.128, 10.182, 6.068], [2.306, 8.868, 11.759], [1.069, 5.589, 11.059], [7.708, 9.305, 11.289], [6.241, 9.486, 10.607], [6.887, 5.433, 9.878], [4.955, 7.817, 12.142], [3.141, 10.317, 15.451], [3.284, 3.064, 11.033], [2.537, 5.379, 11.744], [2.347, 10.496, 7.34], [5.985, 6.436, 14.15], [4.578, 6.407, 7.818], [9.391, 3.899, 10.052], [0.238, 4.203, 10.917], [6.307, 6.911, 10.105], [6.657, 2.281, 12.328], [7.896, 7.128, 7.986], [5.435, 1.147, 6.75], [3.135, 2.264, 6.242], [9.962, 4.317, 7.03], [9.115, 2.35, 13.333], [4.354, 2.448, 8.645], [2.32, 7.533, 7.728], [6.473, 6.124, 6.06], [8.878, 5.3, 6.307], [1.109, 0.936, 5.223], [4.142, 8.323, 9.52], [0.96, 6.769, 8.204], [9.624, 3.639, 8.477], [4.681, 8.892, 6.954], [5.628, 5.337, 7.211], [1.815, 1.95, 9.05], [3.78, 10.468, 5.144], [0.921, 0.625, 11.941], [2.125, 0.494, 16.529], [1.137, 9.97, 9.643], [5.477, 5.591, 21.577], [6.732, 2.089, 23.159], [8.158, 3.853, 18.049], [5.529, 2.123, 19.419], [8.2, 5.593, 21.764], [5.478, 2.089, 21.577], [5.44, 0.34, 23.534], [3.163, 7.428, 17.329], [5.438, 7.346, 23.533], [6.721, 2.196, 17.643], [2.073, 8.783, 18.534], [4.437, 5.565, 17.846], [0.185, 3.841, 23.525], [9.317, 7.341, 22.052], [7.027, 8.862, 17.806], [9.597, 5.406, 17.937], [2.647, 0.238, 13.983], [3.057, 0.22, 18.311], [8.119, 0.272, 17.988], [6.734, 9.088, 23.159], [6.756, 0.36, 19.459], [2.953, 2.092, 21.773], [5.481, 9.086, 21.575], [9.315, 3.841, 22.051], [0.186, 0.34, 23.526], [5.302, 7.447, 16.554], [8.202, 9.09, 21.765], [6.797, 3.807, 19.573], [7.093, 5.613, 17.754], [4.064, 7.344, 22.063], [1.933, 3.861, 16.445], [7.882, 7.339, 23.582], [2.627, 3.841, 23.585], [4.437, 7.353, 19.886], [5.439, 3.843, 23.534], [1.435, 0.575, 19.398], [7.88, 3.841, 23.577], [1.477, 9.09, 23.159], [9.46, 3.811, 19.907], [0.185, 7.341, 23.526], [4.295, 0.339, 19.985], [9.338, 2.008, 17.924], [5.731, 5.656, 19.426], [3.196, 8.734, 15.714], [0.091, 2.073, 19.492], [0.228, 5.585, 21.569], [8.224, 3.539, 15.865], [1.478, 5.589, 23.157], [6.734, 5.591, 23.158], [9.905, 7.321, 19.735], [2.091, 5.933, 18.575], [7.277, 0.11, 16.163], [9.316, 0.342, 22.053], [2.95, 9.094, 21.773], [2.626, 0.342, 23.588], [2.951, 5.593, 21.771], [0.225, 2.089, 21.571], [7.882, 0.34, 23.58], [4.066, 0.342, 22.064], [9.476, 0.317, 19.952], [8.422, 7.242, 18.026], [0.334, 9.224, 19.419], [5.75, 8.94, 19.503], [4.067, 3.843, 22.062], [4.282, 3.921, 19.917], [3.074, 4.056, 18.123], [1.1, 7.177, 16.563], [0.227, 9.086, 21.571], [8.198, 2.09, 21.765], [1.479, 2.09, 23.157], [2.625, 7.341, 23.586], [0.397, 5.419, 19.42], [4.498, 9.282, 17.913], [2.294, 3.668, 13.629], [6.221, 2.078, 15.532], [0.174, 8.776, 14.018], [5.799, 9.273, 16.217], [8.903, 3.99, 14.31], [1.889, 4.858, 14.987], [3.931, 2.129, 18.111], [0.582, 0.522, 13.966], [5.307, 3.962, 15.929], [8.82, 7.301, 16.029], [3.383, 5.9, 15.582], [0.226, 6.717, 11.861], [1.261, 7.832, 12.851], [5.926, 9.014, 14.414], [5.212, 5.757, 15.733], [1.446, 3.56, 19.246], [1.633, 6.642, 14.08], [7.034, 7.28, 19.699], [7.469, 4.495, 13.288], [8.276, 0.218, 11.888], [-0.054, 7.136, 15.302], [9.536, 9.228, 17.93]]}, "run_times": ["melt and quench of 2 cells with the learned potential PET-MAD, 64 runs (167 atoms): 2,158 to 6,281 s each on 4 vCPUs (AMD EPYC, Intel Xeon).", "r²SCAN relaxation, 128 runs (167 atoms): 103 to 1,185 s each on 16 vCPUs (AMD EPYC, Intel Xeon).", "HSE06 single point, 4 runs (167 atoms): 488 to 725 s each on 16 vCPUs (AMD EPYC, Intel Xeon)."]}